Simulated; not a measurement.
{"formula": "Ag3RuCl2F6", "space_group": "C2/m", "property": "relaxed structure and formation energy", "method": {"name": "r²SCAN", "program": "dft", "known_error": "On oxides and halides in our tests, it missed measured formation enthalpies by 0.07 eV per atom and volumes by 1% on average. Its competing phases and elements may have used any of our builds. Put on one zero, their energies agreed within 0.13 meV per atom in nine of ten, but about one magnetic run in fifty ended in another state."}, "notes": ["The hull is built from a list of measured and predicted phases of these elements, in the same method. Most of those were relaxed by a learned potential and then loosely by DFT, which in a few left the potential's cell as it was.", "In our tests the cohesive energies of 22 transition metals missed by 0.4 eV per atom on average, and a compound carries its elements' errors in proportion.", "A label such as Ag1 counts that element's sites, in the structure's order.", "The formation energy is relative to fcc Ag, hcp Ru, Cl₂ molecules and F₂ molecules.", "Our list of phases has no other structure of this formula, so none was compared.", "Its gap is called direct or indirect in the zone of the magnetic cell, which is twice as large as the crystal's primitive cell and folds its bands.", "The calculation leaves out spin–orbit coupling, which is strong on Ru, and can change or remove the moments, and with them the order and any gap.", "r²SCAN can choose the wrong magnetic order, or give one to a crystal that really has none."], "caution": "Some of these results are doubtful; see the notes after them.", "values": {"formation_energy_eV_per_atom": -1.448, "energy_above_hull_meV_per_atom": 0, "cohesive_energy_eV_per_atom": 3.35, "band_gap_eV": 0.43, "gap_is_direct": false, "least_direct_gap_eV": 0.52, "density_g_per_cm3": 4.91, "volume_Å3_per_atom": 17.18, "magnetic_order": "antiferromagnetic", "kind_of_order_is_decided_in_this_method": true, "net_moment_μB_per_formula_unit": 0.0, "dimensions_of_bonding": 3, "is_polar": false, "nearest_neighbours_Å": {"Ru–F": 1.88, "Ag–Cl": 2.46}, "neighbours": {"Ag1": "2 Cl at 2.52 Å and 4 F at 2.55 Å", "Ag2": "2 Cl at 2.46 Å and 4 F (2 at 2.67 and 2 at 2.71 Å)", "Ru": "6 F at 1.88 Å [RuF₆ octahedron]", "Cl": "3 Ag (2 at 2.46 and 1 at 2.52 Å)", "F1": "1 Ru at 1.88 Å and 2 Ag at 2.67 Å", "F2": "1 Ru at 1.88 Å and 2 Ag at 2.55 and 2.71 Å"}, "shortest_distances_of_other_pairs_Å": {"Ag–Ag": 3.4, "Ag–Ru": 3.71}, "lowest_mixture_of_other_formulas": [{"formula": "AgRuF6", "space_group": "R-3", "share_of_atoms": 0.667, "formation_energy_eV_per_atom": -1.849, "structure_is_from": "Alexandria"}, {"formula": "AgCl", "space_group": "Fm-3m", "share_of_atoms": 0.333, "formation_energy_eV_per_atom": -0.642, "structure_is_from": "the Materials Project"}], "energy_above_that_mixture_meV_per_atom": -2}, "structure": {"cell": {"a": 13.196, "b": 6.807, "c": 4.591, "beta": 90.65}, "sites": [["Ag", "2a", 0, 0, 0], ["Ag", "4f", 0.25, 0.25, 0.5], ["Ru", "2d", 0, 0.5, 0.5], ["Cl", "4i", 0.1834, 0, 0.1598], ["F", "4i", 0.3836, 0, 0.7328], ["F", "8j", 0.0626, 0.3013, 0.7239]], "relaxed_in": "r²SCAN", "before_relaxation": {"source": "a calculated one from the Alexandria database", "space_group": "C2/m", "cell": {"a": 13.414, "b": 6.984, "c": 4.87, "beta": 94.14}, "sites": [["Ag", "2a", 0, 0, 0], ["Ag", "4f", 0.25, 0.25, 0.5], ["Ru", "2d", 0, 0.5, 0.5], ["Cl", "4i", 0.1807, 0, 0.1829], ["F", "4i", 0.3849, 0, 0.7125], ["F", "8j", 0.0639, 0.303, 0.7226]]}}, "notes_on_the_results": {"notes": ["DFT reaches this structure both by itself and after a learned potential has taken the relaxation's first steps. No distortion of lower symmetry was looked for, except any that an order of spins or orbitals brings, so the crystal may be unstable against one.", "Through its 2 Cl and 4 F, Ag1 shares corners with 8 Ag (Ag–Cl/F–Ag 113 to 121°) and 4 Ru. Through its 2 Cl and 4 F, Ag2 shares edges with 2 Ag and 2 Ru, and corners with 4 Ag (Ag–Cl/F–Ag 113 to 121°). Through its 6 F, Ru shares edges with 4 Ag, and corners with 4 Ag.", "Without a U, the gap in r²SCAN of a compound with moments on an open d shell can be several times too narrow."]}, "run_times": {"relaxation_and_ground_state": ["The learned potential PET-MAD, first guess at the structure, which DFT may not use (12 atoms): 21 s on 4 vCPUs (Intel Xeon).", "r²SCAN single point, 11 runs (12 atoms): from 11 s (60 k-points, light settings) to 26 s (96 k-points, spin-polarised, light settings) on 4 vCPUs (Intel Xeon), summing to 3.8 min.", "r²SCAN single point, 10 runs (spin-polarised): from 10 s (24 atoms, 32 k-points, light settings) to 30 s (24 atoms, 48 k-points, light settings) on 16 vCPUs (Intel Xeon), summing to 2.5 min.", "r²SCAN relaxation, 7 runs (spin-polarised): from 11 s (12 atoms, 48 k-points, 2 steps) to 48 s (12 atoms, 192 k-points, 9 steps) on 16 vCPUs (Intel Xeon), summing to 3.3 min.", "r²SCAN single point with band energies, 2 runs (24 atoms, 96 k-points, spin-polarised): 58 s (bands at 78 k-points) and 58 s (bands at 52 k-points) on 16 vCPUs (Intel Xeon).", "Together these used 2.3 vCPU-hours."]}}